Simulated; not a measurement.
{"formula": "CaSiO3", "space_group": "C2/c", "property": "point defect", "of": {"defect": "O vacancy", "site": ["O", "8f", 0.2293, 0.3989, 0.3876]}, "method": {"name": "DD-RSH-CAM supercell at one k-point, with the atoms held where r²SCAN left them after a search in PBEsol, and corrected for its size", "program": "VASP 6.6.1, with our DFT code for the band gap and the permittivities, and pydefect 0.10.1 for the correction", "known_error": "Seven anion vacancies' levels were 0.2 eV from measured ones on average."}, "notes": ["Only the nearest neighbours are listed, so longer bonds may be left out.", "In our tests on nine oxides of Zn, Cd or main-group metals, DD-RSH-CAM's gap was always wider than the measured one, by 0.7 eV on average. So this gap may be too wide, and levels may lie nearer one edge or both than is given.", "The remaining notes are on the crystal's structure and ground state.", "A real form can lie above another if it is made at high pressure or temperature. DFT can also misrank two forms, as r²SCAN puts rutile above anatase, and hcp Co above bcc.", "The gap in r²SCAN is typically 20 to 30% too narrow, by our tests."], "caution": "Some of these results are doubtful; see the notes after them.", "structure": {"cell": {"a": 11.806, "b": 6.846, "c": 10.513, "beta": 111.26}, "sites": [["Ca", "4c", 0.25, 0.25, 0], ["Ca", "8f", 0.0869, 0.2407, 0.499], ["Si", "4e", 0, 0.8407, 0.25], ["Si", "8f", 0.1281, 0.4528, 0.2447], ["O", "4e", 0, 0.3581, 0.25], ["O", "8f", 0.0499, 0.0558, 0.8948], ["O", "8f", 0.1116, 0.3061, 0.7477], ["O", "8f", 0.1277, 0.4043, 0.096], ["O", "8f", 0.2293, 0.3989, 0.3876]], "relaxed_in": "r²SCAN", "starting_structure": "a measured one from the Crystallography Open Database"}, "values": {"host_band_gap_eV": 8.92, "stable_charges": [2, 1, 0], "further_charges_may_be_stable": true, "transition_levels": [{"charges": "+2/+1", "above_valence_band_eV": 4.12, "below_conduction_band_eV": 4.8}, {"charges": "+1/0", "above_valence_band_eV": 4.76, "below_conduction_band_eV": 4.16}]}, "ground_state": {"method": "r²SCAN", "program": "our DFT code", "energy_above_hull_meV_per_atom": 17, "magnetic_order": "none"}, "notes_on_the_results": {"notes": ["Charges from +2 to 0 were calculated, in a supercell of 90 atoms whose images lie 10.5 Å apart. There, at one mean-value k-point, away from Γ, VASP relaxed about 14 defect structures with PBEsol, and then, with r²SCAN, the best at each charge that the defect held. A relaxation stops, often at its first step in the second functional, once it is predicted to gain under 4 meV more in the first or 8 meV in the second, and that gain is counted. One that runs out of steps may have up to 50 meV left. The size correction (after Kumagai and Oba) uses a static permittivity of 7.6 to 10.4 by axis. Of three sites it is on the one that is lowest at a charge of +2, by 0.01 and 0.81 eV in PBEsol. Its other charges were started only there, and on another site its levels may differ. Of the five sites that O has, only three were calculated.", "VASP then ran DD-RSH-CAM on three of the defect's structures and on the perfect cell, with the atoms held. Those are the states that were stable in r²SCAN or might become so, and the hybrid hasn't tested any other charge. The valence-band top is the perfect cell's highest level, moved by r²SCAN's step from its k-point to the true top, and the gap of 8.9 eV is DD-RSH-CAM's by our DFT code. DD-RSH-CAM's share of exact exchange falls from 100% at short range to 37% at long range, which is the inverse of the crystal's electronic permittivity, and is half way between at 0.3 Å.", "As the Fermi level rises through the gap, the defect's charge goes from +2 to +1, then 0. (+2/+1) lies 4.12 eV above the valence-band top and 4.80 eV below the conduction-band bottom. (+1/0) lies 4.76 eV above the valence-band top and 4.16 eV below the conduction-band bottom. No negative state was found to be stable in the gap.", "Counting from the valence-band top, the study from r²SCAN's energies, in HSE06's gap of 6.5 eV, has (+2/+1) at 2.42 eV; (+1/0) at 3.05 eV. That puts (+2/+1) 4.12 eV and (+1/0) 3.49 eV below HSE06's conduction-band bottom.", "At a charge of +2, one O atom nearby moves 1.8 Å, to lie between two empty sites, and then has 3 Si at 1.75 to 1.83 Å, while one other O atom moves 1.8 Å towards the site. At a charge of +1, with one unpaired electron and 51% of the atoms' spin on one Si, its nearest Si (at first 1.59 Å away) moves about 0.05 Å outwards. At a charge of 0, its nearest Si (at first 1.59 Å away) moves about 0.2 Å inwards.", "At a charge of 0, DD-RSH-CAM leaves a force of 1.0 eV/Å, net of any in the perfect cell, on an atom, so that state might gain up to some tenths of an eV by relaxing.", "Where this defect's charge is +2, an atom has left its site, or a carrier lies some way off, so the defect has no clear centre. The size correction's point charge is then put at whichever of several places, among the defect's parts, makes the correction largest. One point charge describes so extended a defect only roughly, so that energy and its levels are less sure.", "No run was made at a negative charge, since the search stops where PBEsol shows no level of the defect's own for more electrons, so such a state isn't ruled out.", "At +2 the search also started with the cation that has lost its O bonded to another anion nearby. The sites were compared without such starts, which only the reported one had. Where that left a charge with several likely forms, r²SCAN relaxed each, and chose among them. A lower form that none of the starts leads to isn't ruled out.", "The remaining notes are on the crystal's structure and ground state.", "The crystal lies 17 meV per atom above another structure of this formula, a measured one (COD 9005777) in space group P-1."]}, "run_times": {"this_property": ["Our DFT code, r²SCAN DFPT permittivity and Born charges with their ground state (30 atoms, 24 k-points, further k-points of its own for the field's response): 26 s on 16 vCPUs (AMD EPYC).", "Our DFT code, RPA@r²SCAN dielectric matrix at one q-point with its ground state (30 atoms, 3 k-points, 1,652 empty bands, 150 eV screening cutoff): 56 s on 16 vCPUs (AMD EPYC).", "Our DFT code, DD-RSH-CAM single point (30 atoms, 15 k-points): 90 s on 16 vCPUs (Intel Xeon 6975P-C).", "Our DFT code, DD-RSH-CAM's screened stand-in single point with band energies (30 atoms, 15 k-points, bands at 1 k-point): 94 s on 16 vCPUs (AMD EPYC).", "Our DFT code, r²SCAN single point (30 atoms, 24 k-points): 11 s on 4 vCPUs (AMD EPYC).", "Our DFT code, HSE06 single point with band energies (30 atoms, 15 k-points, bands at 1 k-point): 64 s on 16 vCPUs (AMD EPYC).", "Our DFT code, r²SCAN single point with band energies (30 atoms, 63 k-points, bands at 4 k-points): 11 s on 16 vCPUs (AMD EPYC).", "Our DFT code, r²SCAN DFPT Γ-point phonons, permittivity and Born charges with their ground state (30 atoms, 24 k-points, further k-points of its own for the field's response): 6 s on one H100 GPU.", "pydefect, finite-size charge corrections, 17 runs: 2 to 4 s each on 4 vCPUs, summing to 43 s.", "Its runs, timed or not, include those on the perfect crystal, and the semilocal search for the defect's structures."]}}